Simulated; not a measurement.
{"formula": "AgIr(SO4)2", "space_group": "C2/m", "property": "lattice thermal conductivity", "of": {"temperature_K": 300}, "method": {"name": "harmonic phonons by finite displacements in r²SCAN", "program": "Our DFT code for the forces and phonopy 4.13 for the interpolation, with our own scripts for the force constants and sums", "known_error": "In our tests of r²SCAN, 11 of 136 crystals with a measured structure had an imaginary mode, and in 7 crystals whose lowest mode was at 20i to 73i cm⁻¹, VASP's lay within 9 cm⁻¹ of it."}, "notes": ["Wavevectors q are in the reciprocal axes of the conventional cell.", "The values leave out spin–orbit coupling.", "The remaining notes are on the crystal's structure and ground state.", "r²SCAN puts Cu's and Ag's filled d levels too high, so such a compound's gap is typically 0.8 to 1.5 eV too narrow, and can close."], "caution": "Some of these results are doubtful; see the notes after them.", "values": {"conductivity_W_per_m_K": null}, "structure": {"cell": {"a": 7.971, "b": 5.164, "c": 7.334, "beta": 93.21}, "sites": [["Ag", "2a", 0, 0, 0], ["Ir", "2c", 0, 0, 0.5], ["S", "4i", 0.3666, 0, 0.7143], ["O", "4i", 0.2544, 0, 0.5464], ["O", "4i", 0.2884, 0, 0.8865], ["O", "8j", 0.0209, 0.2643, 0.2932]], "relaxed_in": "r²SCAN", "starting_structure": "a calculated one, made by putting other elements into a structure from the Materials Project or the Crystallography Open Database and relaxing it with the learned potential PET-OMat"}, "ground_state": {"method": "r²SCAN", "program": "our DFT code", "energy_above_hull_meV_per_atom": 0, "magnetic_order": "none"}, "notes_on_the_results": {"notes": ["No conductivity was calculated, since the Boltzmann equation needs every phonon to be real.", "There are imaginary modes at 4 of the 6 wavevectors that were calculated. The lowest calculated mode is 50i cm⁻¹ at q = (0, 0, 1/2). It has 78% of its kinetic energy on O and 22% on Ag. O moves furthest. So the crystal would distort at 0 K, unless zero-point motion prevents it. Heat can make such a structure stable, which harmonic phonons can't show."]}, "run_times": {"this_property": ["Our DFT code, r²SCAN single point (12 atoms, 192 k-points): 17 s on 4 vCPUs (AMD EPYC).", "Our DFT code, r²SCAN single point, 100 runs: from 8 s (12 atoms, 192 k-points) to 23 s (24 atoms, 96 k-points) on 16 vCPUs (AMD EPYC), summing to 28 min.", "Our DFT code, r²SCAN DFPT permittivity and Born charges with their ground state (12 atoms, 96 k-points, further k-points of its own for the field's response): 25 s on 16 vCPUs (AMD EPYC).", "phonopy, phonon spectrum and thermal properties from given force constants (12 atoms): 4 s on 4 vCPUs (AMD EPYC).", "phonopy, phonon density of states from given force constants (12 atoms): 2 s on 4 vCPUs (AMD EPYC).", "Together these used 7.7 vCPU-hours."]}}